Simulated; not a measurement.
{"formula": "Li2RhNpO6", "space_group": "P2_1/c", "property": "relaxed structure and formation energy", "method": {"name": "r²SCAN", "program": "dft", "known_error": "On compounds of Pa to Cm in our tests, with or without rVV10, it missed over 50 measured formation enthalpies by 0.07 to 0.08 eV per atom and 147 volumes by 2.2% on average."}, "notes": ["A learned potential took the relaxation's first steps, and DFT finished it. No distortion of lower symmetry was looked for, except any that an order of spins or orbitals brings, so the crystal may be unstable against one.", "The values with spin–orbit coupling rest on a further run, with no atom moved and the spins started along c. All the others leave it out. With Pa to Cm we haven't tested the coupling's effect on the formation energy against measurement, and it can differ much between functionals and between programs.", "The hull is built from a list of measured and predicted phases of these elements, in the same method. Most of those were relaxed by a learned potential and then loosely by DFT, which in a few left the potential's cell as it was.", "In our tests the cohesive energies of 22 transition metals missed by 0.4 eV per atom on average, and a compound carries its elements' errors in proportion.", "In our tests the cohesive energies of Th to Cm missed by up to 1 eV per atom.", "The states at the Fermi level are averaged over about 0.1 eV.", "A label such as O1 counts that element's sites, in the structure's order.", "The formation energy is relative to bcc Li, fcc Rh, α-Np and O₂ molecules.", "Our list of phases has no other structure of this formula, so none was compared.", "A partly filled 5f shell has several states in r²SCAN, and a calculation can end in one that is up to 0.1 eV per atom above the lowest, with another gap and another ranking of the magnetic orders.", "The moments on neptunium are the spins alone, without the orbital moment, which opposes the spin and is usually as large or larger. The real moments on neptunium, and their order, may be quite different, or they may vanish.", "Neptunium has no stable isotope, so this crystal is radioactive.", "Without a U, r²SCAN can turn an insulating oxide or halide with moments into a metal.", "The magnetic orders were compared without spin–orbit coupling, which is strong on Rh, and can change which is lowest.", "r²SCAN can give a metal moments that are too large, or that the real one lacks, and can choose the wrong order."], "caution": "Some of these results are doubtful; see the notes after them.", "structure": {"cell": {"a": 5.212, "b": 5.427, "c": 9.23, "beta": 124.39}, "sites": [["Li", "4e", 0.2509, 0.0228, 0.7534], ["Rh", "2a", 0, 0, 0], ["Np", "2d", 0.5, 0, 0.5], ["O", "4e", 0.1184, 0.0536, 0.2422], ["O", "4e", 0.2392, 0.6855, 0.0652], ["O", "4e", 0.3784, 0.1748, 0.062]], "relaxed_in": "r²SCAN", "before_relaxation": {"source": "a calculated one from the Alexandria database", "space_group": "P2_1/c", "cell": {"a": 5.289, "b": 5.466, "c": 9.33, "beta": 124.36}, "sites": [["Li", "4e", 0.2479, 0.0259, 0.7526], ["Rh", "2a", 0, 0, 0], ["Np", "2d", 0.5, 0, 0.5], ["O", "4e", 0.1284, 0.0524, 0.2475], ["O", "4e", 0.2409, 0.6858, 0.0626], ["O", "4e", 0.3816, 0.1816, 0.0604]]}}, "values": {"formation_energy_eV_per_atom": -2.125, "energy_above_hull_meV_per_atom": 107, "cohesive_energy_eV_per_atom": 5.13, "band_gap_eV": 0.0, "states_at_fermi_level_per_eV_per_atom": 0.16, "unenhanced_sommerfeld_coefficient_mJ_per_K2_per_mol_of_atoms": 0.37, "density_g_per_cm3": 6.93, "volume_Å3_per_atom": 10.77, "magnetic_order": "ferrimagnetic", "kind_of_order_is_decided_in_this_method": true, "net_moment_μB_per_formula_unit": 0.0, "formation_energy_with_spin_orbit_eV_per_atom": -2.158, "band_gap_with_spin_orbit_eV": 0.0, "states_at_fermi_level_with_spin_orbit_per_eV_per_atom": 0.17, "dimensions_of_bonding": 3, "is_polar": false, "nearest_neighbours_Å": {"Rh–O": 1.96, "Li–O": 1.99, "Np–O": 2.04}, "neighbours": {"Li": "8 O (3 at 1.99 to 2.04 and 5 at 2.39 to 2.75 Å) [1 more O at 3.19 Å]", "Rh": "6 O (2 at 1.96, 2 at 1.98 and 2 at 2.00 Å) [RhO₆ octahedron]", "Np": "6 O (2 at 2.04, 2 at 2.06 and 2 at 2.09 Å) [NpO₆ octahedron]", "O1": "1 Rh at 1.98 Å, 2 Li at 1.99 and 2.39 Å and 1 Np at 2.09 Å", "O2": "1 Rh at 2.00 Å, 1 Np at 2.04 Å and 3 Li (1 at 2.04, 1 at 2.71 and 1 at 2.73 Å)", "O3": "1 Rh at 1.96 Å, 3 Li (1 at 2.02, 1 at 2.66 and 1 at 2.75 Å) and 1 Np at 2.06 Å"}, "shortest_distances_of_other_pairs_Å": {"Li–Np": 3.2, "Li–Rh": 3.2, "Li–Li": 3.74, "Rh–Np": 3.76}, "lowest_mixture_of_other_formulas": [{"formula": "Li2NpO4", "space_group": "Pnma", "share_of_atoms": 0.7, "formation_energy_eV_per_atom": -2.779, "structure_is_by_analogy": true}, {"formula": "RhO2", "space_group": "P4_2/mnm", "share_of_atoms": 0.3, "formation_energy_eV_per_atom": -0.956, "structure_is_from": "the Materials Project"}], "energy_above_that_mixture_meV_per_atom": 107}, "notes_on_the_results": {"notes": ["Through its 8 O, Li shares faces with 1 Rh and 1 Np, edges with 4 Li, 2 Rh and 2 Np, and corners with 6 Li, 1 Rh and 1 Np. Through its 6 O, Rh shares faces with 2 Li, edges with 4 Li, and corners with 2 Li and 6 Np. Through its 6 O, Np shares faces with 2 Li, edges with 4 Li, and corners with 2 Li and 6 Rh.", "It has no gap, as the valence and conduction bands overlap, by at least 0.27 eV. r²SCAN puts the filled 5f levels of neptunium too high and the empty ones too low, which can close a gap, and then makes its magnetic order unreliable.", "With spin–orbit coupling it has no gap, as the valence and conduction bands, of both spins together, overlap by at least 0.23 eV. Without it there is none, as they overlap by at least 0.27 eV. The two overlaps come from different k-points, so a change in them needn't all be the coupling's."]}, "run_times": {"relaxation_and_ground_state": ["The learned potential PET-OMat, first guess at the structure, which DFT may not use (20 atoms): 10 s on 4 vCPUs (AMD EPYC).", "r²SCAN single point, 2 runs (20 atoms): 56 s (126 k-points, light settings) and 1.9 min (48 k-points, spin-polarised) on 4 vCPUs (Intel Xeon).", "r²SCAN single point, 43 runs: from 17 s (20 atoms, 200 k-points) to 21 min (40 atoms, 200 k-points, spin-polarised) on 16 vCPUs, summing to 2.2 h.", "r²SCAN relaxation, 4 runs: from 2.1 min (20 atoms, 200 k-points, 9 steps) to 13 min (40 atoms, 48 k-points, spin-polarised, 6 steps) on 16 vCPUs (Intel Xeon), summing to 28 min.", "r²SCAN single point with band energies, 5 runs (20 atoms, 420 k-points, spin-polarised): from 92 s (bands at 31 k-points) to 3.0 min (bands at 311 k-points) on 16 vCPUs (Intel Xeon), summing to 11 min.", "r²SCAN single point with density of states (20 atoms, 96 k-points, 768-point k-mesh for the density of states, spin-polarised): 55 s on 16 vCPUs (Intel Xeon).", "r²SCAN+SOC single point with density of states (20 atoms, 96 k-points, 768-point k-mesh for the density of states): 13 min on 16 vCPUs (Intel Xeon).", "r²SCAN+SOC single point with band energies (20 atoms, 96 k-points, bands at 18 k-points): 10 min on 16 vCPUs (Intel Xeon).", "Together these used 52 vCPU-hours."]}}